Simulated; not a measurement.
{"film": "amorphous Ga–Zn oxide (Ga:Zn = 1:2)", "defect": "an oxygen vacancy", "method": "Plane-wave PAW DFT in VASP 6.6.1, with the potentials In_d, Ga_d_GW, Zn, O and H, at 450 eV, in a periodic amorphous cell of about 72 metal atoms, made self-consistent at the one k-point (¼, ¼, ¼). Each run begins with a rough one in PBEsol, which in a charged cell gives a BRMIX warning, as it starts from neutral atoms. Every run is a single point at a structure that r²SCAN relaxed in our DFT code, in a cell that a learned potential had quenched. A defect's structure is a minimum from a search about one site. It needn't be the lowest there, nor its charge the stable one. The cell has one defect for about 100 O, and a uniform background cancels any charge. Its O are matched to the perfect film's by the least movement, which also names any vacant site, and a distance from the defect is from the nearest of that site and its H. The O K edge is the absorption of X-rays by one O's 1s electron, in the dipole approximation, as the mean of three polarisations. The cell is made self-consistent, without spin, with a whole 1s electron or half of one taken from that O and from the cell, in the meta-GGA r²SCAN or LAK. With that density held, the empty levels are found at four special k-points. A line's energy is its level, plus the cost in total energy of the whole hole in the same functional, plus one constant for each method, which puts crystalline ZnO's highest peak at 537.6 eV, the median of seven published spectra, which span 1.1 eV. Lines are Gaussians, 1 eV wide at half height, and there are no vibrations or excitations of a second electron. Everything is for 528 to 548 eV. The edge is where the cross-section first reaches 0.25 Mb, the mean energy is weighted by it, and a peak is a maximum that stands out by 3% of the highest. An initial-state shift is the depth of r²SCAN's 1s level with no hole, less the mean in the perfect cell. For that, the levels of the half of the atoms that lie furthest from the defect are aligned with the perfect cell's. The O is the hydroxyl's, or at a vacancy the one within 4 Å whose level the vacancy changes most, up or down. It's compared with the O at the same site of the perfect film. A film's spectrum would be the mean over all its O. The initial-state shifts aren't corrected for the charged defect's periodic images or background. In, Ga and Zn count as bonded to O within 2.65, 2.35 and 2.5 Å, and to H within 2.45, 2.2 and 2.25, and H to O within 1.3.", "film's_making": "The film is modelled by 7 cubic, periodic and stoichiometric cells of 156 atoms, with no surface and no hydrogen of their own. A learned potential cooled each from a melt, at 30 K/ps from 1,900 to 700 K, at no pressure. Most compositions were cooled more slowly, but those like this one then tend to crystallise. 1 more of this film's cells was dropped for beginning to crystallise. r²SCAN relaxed the cells to zero pressure, though a cube keeps a shear stress of about 1 GPa, and aged them: it put a vacancy (neutral, and +2) or a proton at each O, or a hydride beside each metal atom, relaxed, undid that and relaxed again, and kept any form that was over 0.04 eV lower with no O–O or metal–metal bond. A wider search can still find lower ones. A sputtered or ALD film isn't made so, and its structure may differ.", "known_errors": "At three sites in r²SCAN with a whole hole, a 3×3×3 mesh in place of the four k-points changed the cross-section by 1% on average, and moved the edge and peaks by at most 0.1 eV, though a faint peak can come or go. No larger cell was tried, and no second code has repeated a spectrum.", "lab_check": "Six measured peaks of crystalline β-Ga₂O₃, In₂O₃ and Mg(OH)₂ were compared with our nearest ones. On the scale that we had fixed beforehand, from the highest peaks of ZnO and MgO, r²SCAN's with a whole hole were 1.0 eV off on average, or 30% of the peaks' spacing, which misses our bar of 15%. That matched different peaks of MgO, so after seeing the spectra we set the scale here on ZnO alone. On it the miss is 0.5 eV (15%) with a whole hole in either functional, which is no fresh test. Half a hole does as well on the oxides, but gives no separate first peak in the hydroxide. The heights weren't checked, and we found no measured spectrum of a film like these or of a defect.", "series": "O K edges: oxygen vacancies in amorphous Ga–Zn oxide (Ga:Zn = 1:2)", "cell": {"name": "cell 1, site 123", "atoms_with_no_defect": "Ga24 Zn48 O84", "side_Å": 12.56, "film's_density_g/cm³": 5.14}, "charge": "+2", "metals_about_the_vacant_site_in_the_perfect_film": "GaZn3", "atoms_within_4_Å_of_the_defect_or_described_below,_by_their_numbers_in_this_cell,_xyz_in_Å": "the vacant site: 0.00 0.00 0.00; Ga 15: 0.55 -1.51 1.34; O 93: -0.81 -0.41 2.01; Zn 33: -1.48 -0.50 -1.59; Zn 59: -0.40 1.40 1.86; O 94: 0.07 -0.23 -2.50; O 116: 2.20 -0.65 1.22; O 84: 0.82 -2.74 -0.05; Zn 66: 2.96 0.83 0.19; O 133: -3.04 -0.10 -0.69; Zn 42: 1.10 1.36 -2.60; O 115: 2.22 1.98 -1.10; O 128: -2.22 2.06 1.41; O 86: 0.87 2.68 1.91; O 77: -1.58 -2.72 -1.66; Zn 30: -3.31 -1.34 0.80; Ga 23: 0.18 -3.38 -1.65; O 103: -2.16 -2.82 1.29; O 131: 0.47 -2.70 2.75", "about_this_form": ["A wider search in r²SCAN has since found a lower form at this site and charge."], "O": "atom 93", "is": "the most changed O within 4 Å", "neighbours_(and_how_many_O_each_metal_has)": "Zn at 1.86 Å (3 O), Ga at 1.87 Å (4 O), Ga at 1.97 Å (4 O)", "from_the_defect_Å": 2.21, "in_the_perfect_film": "Ga at 1.86 Å (4 O), Zn at 1.95 Å (4 O), Ga at 2.12 Å (5 O), Zn at 2.15 Å (4 O)", "moved_from_there_Å": 0.46, "initial-state_shift_in_r²SCAN_eV": 0.67, "of_which_the_change_from_the_perfect_film_eV": 0.81, "absorption_in_the_perfect_film": {"cross-section_in_Mb_at_every_0.5_eV_from_528_eV": {"r²SCAN, whole hole": "0.00 0.00 0.00 0.00 0.00 0.00 0.01 0.03 0.09 0.22 0.46 0.82 1.11 1.23 1.21 1.04 0.87 0.82 0.77 0.70 0.69 0.63 0.53 0.48 0.47 0.48 0.50 0.52 0.52 0.50 0.47 0.46 0.48 0.48 0.49 0.49 0.48 0.44 0.39 0.36 0.38", "r²SCAN, half a hole": "0.00 0.00 0.00 0.00 0.00 0.01 0.03 0.07 0.13 0.23 0.40 0.61 0.88 1.19 1.32 1.20 1.03 0.95 0.93 0.92 0.91 0.81 0.69 0.62 0.59 0.59 0.62 0.63 0.61 0.58 0.57 0.58 0.57 0.58 0.59 0.60 0.57 0.50 0.44 0.45 0.49", "LAK, whole hole": "0.00 0.00 0.00 0.00 0.00 0.00 0.01 0.04 0.11 0.25 0.49 0.83 1.10 1.23 1.16 0.96 0.81 0.78 0.72 0.65 0.63 0.58 0.50 0.46 0.44 0.46 0.50 0.53 0.51 0.48 0.45 0.45 0.47 0.48 0.48 0.47 0.47 0.42 0.37 0.35 0.37"}, "peaks_in_eV_(and_Mb)": {"r²SCAN, whole hole": "534.7 (1.24), 541.6 (0.52)", "r²SCAN, half a hole": "534.9 (1.32), 541.4 (0.63)", "LAK, whole hole": "534.6 (1.23), 541.5 (0.53)"}, "edge_eV": {"r²SCAN, whole hole": 532.58, "r²SCAN, half a hole": 532.57, "LAK, whole hole": 532.5}, "mean_energy_eV": {"r²SCAN, whole hole": 538.96, "r²SCAN, half a hole": 539.27, "LAK, whole hole": 538.93}}, "absorption_with_the_defect": {"cross-section_in_Mb_at_every_0.5_eV_from_528_eV": {"r²SCAN, whole hole": "0.00 0.00 0.00 0.00 0.00 0.00 0.02 0.09 0.18 0.31 0.63 1.07 1.22 1.06 0.93 0.99 0.98 0.84 0.75 0.67 0.56 0.50 0.46 0.44 0.44 0.41 0.41 0.42 0.41 0.42 0.46 0.47 0.46 0.45 0.42 0.42 0.42 0.42 0.43 0.44 0.45", "r²SCAN, half a hole": "0.00 0.00 0.00 0.00 0.00 0.00 0.03 0.09 0.19 0.33 0.53 0.83 1.02 1.00 1.07 1.20 1.20 1.12 1.03 0.91 0.78 0.66 0.60 0.59 0.53 0.50 0.51 0.49 0.48 0.51 0.54 0.53 0.53 0.51 0.49 0.49 0.49 0.49 0.51 0.53 0.52", "LAK, whole hole": "0.00 0.00 0.00 0.00 0.00 0.00 0.04 0.14 0.21 0.36 0.71 1.08 1.11 0.95 0.90 1.00 0.96 0.81 0.70 0.61 0.52 0.47 0.44 0.43 0.42 0.40 0.40 0.42 0.41 0.42 0.45 0.46 0.44 0.44 0.40 0.39 0.39 0.40 0.42 0.44 0.44"}, "peaks_in_eV_(and_Mb)": {"r²SCAN, whole hole": "533.9 (1.22), 535.7 (1.01), 543.3 (0.47)", "r²SCAN, half a hole": "535.7 (1.22), 542.9 (0.54)", "LAK, whole hole": "533.8 (1.14), 535.6 (1.01), 543.2 (0.46)"}, "edge_eV": {"r²SCAN, whole hole": 532.32, "r²SCAN, half a hole": 532.25, "LAK, whole hole": 532.21}, "mean_energy_eV": {"r²SCAN, whole hole": 538.74, "r²SCAN, half a hole": 539.01, "LAK, whole hole": 538.68}}, "change_from_the_perfect_film_eV": {"edge": {"r²SCAN, whole hole": -0.26, "r²SCAN, half a hole": -0.32, "LAK, whole hole": -0.29}, "mean energy": {"r²SCAN, whole hole": -0.22, "r²SCAN, half a hole": -0.26, "LAK, whole hole": -0.26}}, "run_times": ["r²SCAN ground state, with core levels and field gradients, in VASP, 2 runs (155 to 156 atoms): 421 to 458 s each on 16 vCPUs (AMD EPYC, Intel Xeon).", "r²SCAN single point with a core hole, and its absorption at that density, in VASP, 2 runs (155 to 156 atoms): 1,624 to 1,626 s each on 16 vCPUs (AMD EPYC, Intel Xeon).", "r²SCAN single point with half a core hole, and its absorption at that density, in VASP, 2 runs (155 to 156 atoms): 1,226 to 1,273 s each on 16 vCPUs (AMD EPYC).", "LAK single point with a core hole, and its absorption at that density, in VASP, 2 runs (155 to 156 atoms): 1,483 to 1,655 s each on 16 vCPUs (AMD EPYC, Intel Xeon).", "LAK ground state, with core levels and field gradients, in VASP, 2 runs (155 to 156 atoms): 427 to 1,001 s each on 16 vCPUs (AMD EPYC, Intel Xeon)."]}